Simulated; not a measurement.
{"series": "the step H in the O vacancy → the vacancy + H on a nearby anion, in a cell of charge +1, at the O vacancy of amorphous HfSiO₄ in a stack of HfSiO₄ on Si(001), by its depth at interface 1, the upper (001) face of Si under HfSiO₄", "what_changes": "its depth, and with it the local bonds and strain, which differ from site to site", "about": "These values are gathered from the members' own records, and the series may have further members that aren't given here. A pair of members is compared in the methods that have both. The methods disagree on it if two put it in opposite orders, each by more than any stated margin, and it's otherwise too close to tell if one is within that margin. Signs are counted likewise. A percentage is null where the mean size is within the margin. Agreement between methods doesn't show that they're right.", "quantities": [{"quantity": "the barrier from the start, in eV", "methods_and_checks": ["Plane-wave PAW DFT, with waves that fade out about a cutoff of 510 eV and end at 561, the one k-point (¼, ¼, ¼) and 0.01 eV of Gaussian smearing. A learned potential proposed each route, and r²SCAN and HSE06 each relaxed its ends and its elastic band, unless a member's note says otherwise. The other hybrids are single points on HSE06's path, and the other functionals on r²SCAN's. Each member has its own lowest route, so the partner atoms can differ, as well as what the series changes. A route has a start and an end. Each is this route's own local minimum, with the reactants or the products side by side, and their lowest form can lie well under it. Against 10 measured activation energies of H₂'s reaction with dangling bonds and of the H's loss, with zero-point terms, HSE06 was 0.35 eV off on average (16% of their size). That missed our marks, but beat predicting no change between like cases. The others' mean misses were: HISS 0.36 eV (17%), r²SCAN 0.39 eV (18%). At the Si and Ge of a channel, its barriers counted from H₂ in the gas were on average 0.33 eV too low (21%), and its energies to free an H atom 0.48 eV too high (18%). Some of the measured barriers count from H₂ dissolved in the oxide, which could move that first error by 0.1 eV (6%) either way. Those are all in Si, SiGe, SiC or SiO₂, and no other material's, passivant's or step's energy was checked."], "members": [{"member": "at a depth of 0.4 Å (O110, which was bonded to one Hf and one Si)", "note": "In r²SCAN another route's end, with the products placed otherwise, lies 0.47 eV under this one's, so the barrier from there is that much higher.", "HSE06": 1.89, "HISS": 2.08, "r²SCAN": 1.9}, {"member": "at a depth of 2.7 Å (O171, which was bonded to two Hf and one Si)", "note": "In r²SCAN another route's end, with the products placed otherwise, lies 0.95 eV under this one's, so the barrier from there is that much higher.", "HSE06": 1.75, "HISS": 1.91, "r²SCAN": 1.92}, {"member": "at a depth of 7.1 Å (O206, which was bonded to two Hf and one Si)", "note": "In r²SCAN another route's end, with the products placed otherwise, lies 1.00 eV under this one's, so the barrier from there is that much higher.", "HSE06": 2.63, "HISS": 2.96, "r²SCAN": 2.56}], "agreement": {"margin": 0.05, "all methods": {"on_each_member's_sign": {"agree": 3, "disagree": 0}, "on_each_pair's_order": {"agree": 2, "disagree": 0, "too_close_to_tell": 1}}, "HISS against HSE06": {"on_each_member's_sign": {"agree": 3, "disagree": 0}, "on_each_pair's_order": {"agree": 3, "disagree": 0}, "mean_difference": 0.227, "mean_absolute_difference_as_percent_of_the_mean_size": 10.8, "mean_absolute_difference_in_changes_between_members_as_percent_of_their_mean_size": 19.3}, "r²SCAN against HSE06": {"on_each_member's_sign": {"agree": 3, "disagree": 0}, "on_each_pair's_order": {"agree": 2, "disagree": 0, "too_close_to_tell": 1}, "mean_difference": 0.0367, "mean_absolute_difference_as_percent_of_the_mean_size": 4.0, "mean_absolute_difference_in_changes_between_members_as_percent_of_their_mean_size": 27.3}}}, {"quantity": "the reverse barrier, in eV", "methods_and_checks": ["Plane-wave PAW DFT, with waves that fade out about a cutoff of 510 eV and end at 561, the one k-point (¼, ¼, ¼) and 0.01 eV of Gaussian smearing. A learned potential proposed each route, and r²SCAN and HSE06 each relaxed its ends and its elastic band, unless a member's note says otherwise. The other hybrids are single points on HSE06's path, and the other functionals on r²SCAN's. Each member has its own lowest route, so the partner atoms can differ, as well as what the series changes. A route has a start and an end. Each is this route's own local minimum, with the reactants or the products side by side, and their lowest form can lie well under it. Against 10 measured activation energies of H₂'s reaction with dangling bonds and of the H's loss, with zero-point terms, HSE06 was 0.35 eV off on average (16% of their size). That missed our marks, but beat predicting no change between like cases. The others' mean misses were: HISS 0.36 eV (17%), r²SCAN 0.39 eV (18%). At the Si and Ge of a channel, its barriers counted from H₂ in the gas were on average 0.33 eV too low (21%), and its energies to free an H atom 0.48 eV too high (18%). Some of the measured barriers count from H₂ dissolved in the oxide, which could move that first error by 0.1 eV (6%) either way. Those are all in Si, SiGe, SiC or SiO₂, and no other material's, passivant's or step's energy was checked."], "members": [{"member": "at a depth of 0.4 Å (O110, which was bonded to one Hf and one Si)", "note": "In r²SCAN another route's end, with the products placed otherwise, lies 0.47 eV under this one's, so the barrier from there is that much higher.", "HSE06": 0.41, "HISS": 0.46, "r²SCAN": 0.34}, {"member": "at a depth of 2.7 Å (O171, which was bonded to two Hf and one Si)", "note": "In r²SCAN another route's end, with the products placed otherwise, lies 0.95 eV under this one's, so the barrier from there is that much higher.", "HSE06": 0.14, "HISS": 0.14, "r²SCAN": 0.19}, {"member": "at a depth of 7.1 Å (O206, which was bonded to two Hf and one Si)", "note": "In r²SCAN another route's end, with the products placed otherwise, lies 1.00 eV under this one's, so the barrier from there is that much higher.", "HSE06": 0.47, "HISS": 0.61, "r²SCAN": 0.35}], "agreement": {"margin": 0.05, "all methods": {"on_each_member's_sign": {"agree": 3, "disagree": 0}, "on_each_pair's_order": {"agree": 2, "disagree": 0, "too_close_to_tell": 1}}, "HISS against HSE06": {"on_each_member's_sign": {"agree": 3, "disagree": 0}, "on_each_pair's_order": {"agree": 3, "disagree": 0}, "mean_difference": 0.0633, "mean_absolute_difference_as_percent_of_the_mean_size": 18.6, "mean_absolute_difference_in_changes_between_members_as_percent_of_their_mean_size": 42.4}, "r²SCAN against HSE06": {"on_each_member's_sign": {"agree": 3, "disagree": 0}, "on_each_pair's_order": {"agree": 2, "disagree": 0, "too_close_to_tell": 1}, "mean_difference": -0.0467, "mean_absolute_difference_as_percent_of_the_mean_size": 23.5, "mean_absolute_difference_in_changes_between_members_as_percent_of_their_mean_size": 51.5}}}, {"quantity": "the reaction energy, in eV", "methods_and_checks": ["Plane-wave PAW DFT, with waves that fade out about a cutoff of 510 eV and end at 561, the one k-point (¼, ¼, ¼) and 0.01 eV of Gaussian smearing. A learned potential proposed each route, and r²SCAN and HSE06 each relaxed its ends and its elastic band, unless a member's note says otherwise. The other hybrids are single points on HSE06's path, and the other functionals on r²SCAN's. Each member has its own lowest route, so the partner atoms can differ, as well as what the series changes. A route has a start and an end. Each is this route's own local minimum, with the reactants or the products side by side, and their lowest form can lie well under it. Against 10 measured activation energies of H₂'s reaction with dangling bonds and of the H's loss, with zero-point terms, HSE06 was 0.35 eV off on average (16% of their size). That missed our marks, but beat predicting no change between like cases. The others' mean misses were: HISS 0.36 eV (17%), r²SCAN 0.39 eV (18%). At the Si and Ge of a channel, its barriers counted from H₂ in the gas were on average 0.33 eV too low (21%), and its energies to free an H atom 0.48 eV too high (18%). Some of the measured barriers count from H₂ dissolved in the oxide, which could move that first error by 0.1 eV (6%) either way. Those are all in Si, SiGe, SiC or SiO₂, and no other material's, passivant's or step's energy was checked."], "members": [{"member": "at a depth of 0.4 Å (O110, which was bonded to one Hf and one Si)", "note": "In r²SCAN another route's end, with the products placed otherwise, lies 0.47 eV under this one's, so the barrier from there is that much higher.", "HSE06": 1.48, "HISS": 1.62, "r²SCAN": 1.56}, {"member": "at a depth of 2.7 Å (O171, which was bonded to two Hf and one Si)", "note": "In r²SCAN another route's end, with the products placed otherwise, lies 0.95 eV under this one's, so the barrier from there is that much higher.", "HSE06": 1.6, "HISS": 1.76, "r²SCAN": 1.73}, {"member": "at a depth of 7.1 Å (O206, which was bonded to two Hf and one Si)", "note": "In r²SCAN another route's end, with the products placed otherwise, lies 1.00 eV under this one's, so the barrier from there is that much higher.", "HSE06": 2.15, "HISS": 2.35, "r²SCAN": 2.2}], "agreement": {"margin": 0.05, "all methods": {"on_each_member's_sign": {"agree": 3, "disagree": 0}, "on_each_pair's_order": {"agree": 3, "disagree": 0}}, "HISS against HSE06": {"on_each_member's_sign": {"agree": 3, "disagree": 0}, "on_each_pair's_order": {"agree": 3, "disagree": 0}, "mean_difference": 0.167, "mean_absolute_difference_as_percent_of_the_mean_size": 9.6, "mean_absolute_difference_in_changes_between_members_as_percent_of_their_mean_size": 9.0}, "r²SCAN against HSE06": {"on_each_member's_sign": {"agree": 3, "disagree": 0}, "on_each_pair's_order": {"agree": 3, "disagree": 0}, "mean_difference": 0.0867, "mean_absolute_difference_as_percent_of_the_mean_size": 5.0, "mean_absolute_difference_in_changes_between_members_as_percent_of_their_mean_size": 11.9}}}]}